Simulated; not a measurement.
{"formula": "NiCu2Al2", "space_group": "C2/c", "property": "relaxed structure and formation energy", "method": {"name": "r²SCAN", "program": "dft", "known_error": "On alloys and other crystals with few anions or none in our tests, it missed measured formation enthalpies by 0.05 eV per atom and volumes by 1.5% on average. Its competing phases and elements may have used any of our builds. Put on one zero, their energies agreed within 0.13 meV per atom in nine of ten, but about one magnetic run in fifty ended in another state."}, "notes": ["A learned potential took the relaxation's first steps, and DFT finished it. No distortion of lower symmetry was looked for, except any that an order of spins or orbitals brings, so the crystal may be unstable against one.", "The hull is built from a list of measured and predicted phases of these elements, in the same method. Most of those were relaxed by a learned potential and then loosely by DFT, which in a few left the potential's cell as it was.", "In our tests the cohesive energies of 22 transition metals missed by 0.4 eV per atom on average, and a compound carries its elements' errors in proportion.", "The states at the Fermi level are averaged over about 0.1 eV.", "The formation energy is relative to ferromagnetic fcc Ni, fcc Cu and fcc Al."], "structure": {"cell": {"a": 8.542, "b": 4.631, "c": 6.789, "beta": 114.76}, "sites": [["Ni", "4e", 0, 0.1615, 0.25], ["Cu", "8f", 0.1018, 0.3487, 0.9517], ["Al", "8f", 0.188, 0.1437, 0.6418]], "relaxed_in": "r²SCAN", "before_relaxation": {"source": "a calculated one from the Alexandria database", "space_group": "C2/c", "cell": {"a": 8.571, "b": 4.684, "c": 6.972, "beta": 115.87}, "sites": [["Ni", "4e", 0, 0.1591, 0.25], ["Cu", "8f", 0.102, 0.3509, 0.9535], ["Al", "8f", 0.1888, 0.1418, 0.6412]]}}, "values": {"formation_energy_eV_per_atom": -0.338, "energy_above_hull_meV_per_atom": 76, "cohesive_energy_eV_per_atom": 4.26, "band_gap_eV": 0.0, "states_at_fermi_level_per_eV_per_atom": 0.33, "unenhanced_sommerfeld_coefficient_mJ_per_K2_per_mol_of_atoms": 0.77, "density_g_per_cm3": 6.53, "volume_Å3_per_atom": 12.19, "magnetic_order": "none", "dimensions_of_bonding": 3, "is_polar": false, "nearest_neighbours_Å": {"Cu–Al": 2.47, "Ni–Al": 2.47}, "neighbours": {"Ni": "6 Al (4 at 2.47 and 2 at 2.61 Å) and 6 Cu (2 at 2.60, 2 at 2.66 and 2 at 2.69 Å) [anticuboctahedron]", "Cu": "6 Al at 2.47 to 2.68 Å, 3 Cu (1 at 2.51, 1 at 2.52 and 1 at 2.56 Å) and 3 Ni (1 at 2.60, 1 at 2.66 and 1 at 2.69 Å) [anticuboctahedron]", "Al": "3 Ni (2 at 2.47 and 1 at 2.61 Å), 6 Cu at 2.47 to 2.68 Å and 3 Al (2 at 2.71 and 1 at 2.74 Å) [anticuboctahedron]"}, "shortest_distances_of_other_pairs_Å": {"Ni–Ni": 3.71}, "lowest_mixture_of_other_formulas": [{"formula": "Cu9Al4", "space_group": "P-43m", "share_of_atoms": 0.578, "formation_energy_eV_per_atom": -0.23, "structure_is_from": "the Materials Project"}, {"formula": "NiAl", "space_group": "Pm-3m", "share_of_atoms": 0.267, "formation_energy_eV_per_atom": -0.676, "structure_is_from": "the Materials Project"}, {"formula": "Ni3Al4", "space_group": "Ia-3d", "share_of_atoms": 0.156, "formation_energy_eV_per_atom": -0.654, "structure_is_from": "the Materials Project"}], "energy_above_that_mixture_meV_per_atom": 76}, "notes_on_the_results": {"notes": ["Another structure of this formula, one from the Materials Project in space group P4mm, lies 62 meV per atom above the crystal.", "No lower state came from starting with parallel or opposed spins."]}, "run_times": {"relaxation_and_ground_state": ["The learned potential PET-OMat, first guess at the structure, which DFT may not use (10 atoms): 10 s on 4 vCPUs (AMD EPYC).", "r²SCAN single point, 6 runs (10 atoms): from 13 s (72 k-points, spin-polarised) to 52 s (240 k-points, spin-polarised, light settings) on 4 vCPUs, summing to 3.6 min.", "r²SCAN single point, 5 runs: from 8 s (10 atoms, 847 k-points) to 18 s (20 atoms, 120 k-points, spin-polarised, light settings) on 16 vCPUs (AMD EPYC), summing to 70 s.", "r²SCAN relaxation, 2 runs (10 atoms): 11 s (320 k-points, 7 steps) and 15 s (847 k-points, 5 steps) on 16 vCPUs (AMD EPYC).", "r²SCAN single point with band energies (10 atoms, 405 k-points, bands at 497 k-points): 11 s on 16 vCPUs (AMD EPYC).", "Together these used 44 vCPU-minutes."]}}